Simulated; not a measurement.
{"formula": "Ba3MnSn2O9", "space_group": "P-3m1", "property": "surface energy and band edges", "of": {"face": "(0 1 -1 1)", "terminations": ["Ba3O3, with MnSn2O6 at 2.03 Å beneath it as cut", "MnSn2O6, with Ba3O3 at 2.03 Å beneath it as cut"]}, "method": {"name": "r²SCAN+U (U = 1.7 eV on Mn) on a slab, with HSE06 for the band edges that are marked so", "program": "dft"}, "notes": ["The cut breaks 24.3 Ba–O (2.84 to 2.89 Å), 4.1 Sn–O (2.05 to 2.08 Å) and 2.0 Mn–O (1.95 Å) bonds per nm², for the two new faces together.", "The slab's two sides differ, so its energy and stress are their means, and any pair of numbers is in the order of the terminations.", "With a U, the d or f electrons at a face may have several states, and no other was sought.", "The slab is bare and stoichiometric. A learned potential (PET-OMat) chose its cut and starting positions, from which r²SCAN+U relaxed it, with its middle held.", "The values leave out spin–orbit coupling.", "The remaining notes are on the crystal's structure and ground state.", "In our tests on oxides, the gap in r²SCAN with a U missed measured ones by 0.5 eV on average, and was about as often too wide as too narrow.", "r²SCAN+U can choose the wrong magnetic order, or give one to a crystal that really has none."], "caution": "Some of these results are doubtful; see the notes after them.", "structure": {"cell": {"a": 5.736, "c": 7.024}, "sites": [["Ba", "1a", 0, 0, 0], ["Ba", "2d", "1/3", "2/3", 0.337], ["Mn", "1b", 0, 0, 0.5], ["Sn", "2d", "1/3", "2/3", 0.8272], ["O", "3e", 0.5, 0, 0], ["O", "6i", 0.1606, 0.8394, 0.6597]], "relaxed_in": "r²SCAN+U (U = 1.7 eV on Mn)", "starting_structure": "a calculated one from the Alexandria database", "slab": {"atoms": 150, "thickness_A": 20.3, "surface_cell": {"a": 9.07, "b": 11.47, "gamma": 71.6}}}, "values": {"mean_surface_energy_J_per_m2": null, "ionisation_energy_eV": null, "electron_affinity_eV": null}, "ground_state": {"method": "r²SCAN+U", "program": "dft", "energy_above_hull_meV_per_atom": 49, "magnetic_order": "antiferromagnetic"}, "notes_on_the_results": {"notes": ["The slab, or the cell that it's set against, may not have kept the crystal's state of spins and orbitals, since the slab has under a quarter of that cell's gap. So its figures are unreliable, and none is given as a value."], "on_the_method": {"known_error": "None applies, since it gives no value."}}, "run_times": {"this_property": ["The learned potential PET-OMat, first guess at the structure, which DFT may not use (30 atoms): 10 s on 4 vCPUs (Intel Xeon).", "The learned potential PET-OMat, screening and relaxations of candidate slabs, 4 runs: from 43 s (at most 96 atoms, 1 face) to 4.5 min (at most 200 atoms, 4 faces) on 16 vCPUs, summing to 8.6 min.", "r²SCAN+U single point, 22 runs (spin-polarised): from 11 s (30 atoms, 36 k-points) to 10 min (150 atoms, 12 k-points, cell with vacuum) on 16 vCPUs, summing to 54 min.", "r²SCAN+U single point (150 atoms, 30 k-points, spin-polarised, cell with vacuum): 18 min on 32 vCPUs (Intel Xeon).", "r²SCAN+U relaxation in a fixed cell, 8 runs (spin-polarised, cell with vacuum): from 97 s (60 atoms, 6 k-points, 5 steps) to 13 min (150 atoms, 6 k-points, 7 steps) on 16 vCPUs, summing to 36 min.", "r²SCAN+U single point with band energies, 4 runs (spin-polarised, cell with vacuum): from 7.9 min (90 atoms, 15 k-points, bands at 18 k-points) to 16 min (90 atoms, 20 k-points, bands at 29 k-points) on 16 vCPUs (Intel Xeon), summing to 46 min.", "r²SCAN+U single point with band energies (30 atoms, 18 k-points, bands at 1 k-point, spin-polarised): 38 s on 4 vCPUs (Intel Xeon).", "HSE06 single point with band energies (30 atoms, 18 k-points, bands at 4 k-points, spin-polarised): 83 s on 16 vCPUs (Intel Xeon).", "HSE06 single point, 4 runs (spin-polarised, cell with vacuum): from 10 min (60 atoms, 6 k-points) to 13 min (60 atoms, 9 k-points) on 16 vCPUs (Intel Xeon), summing to 47 min.", "Together these used 61 vCPU-hours.", "These runs were for 4 cuts of its faces together."]}}